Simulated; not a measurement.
{"formula": "Mg2SeS", "space_group": "P-4m2", "property": "dielectric response", "method": {"name": "r²SCAN perturbation theory, at 0 K", "program": "dft", "known_error": "In our tests against measurements, in r²SCAN, electronic permittivities of main-group and closed-shell compounds were typically 4% too high (65 crystals), and static ones under 20 were 4% off (85, mostly measured at room temperature)."}, "notes": ["The indices and the reflectance, at normal incidence, hold well below the gap and above the vibrations, and the polarisability is by Clausius and Mossotti's relation. A single permittivity is a mean over directions, and the single index and the reflectance follow from the mean electronic permittivity. The principal indices are listed lowest first, and the birefringence is their spread.", "Tensors have x along a and y in the plane of a and b, and a Born tensor is that of the atom at its site's listed position, with a row for each direction of the field.", "The listed frequencies are harmonic, at Γ and transverse, with each degenerate set given once. Stability away from Γ wasn't calculated.", "The static permittivity is for a cell that keeps its shape, so it leaves out any part from a piezoelectric strain.", "The remaining notes are on the crystal's structure and ground state.", "The gap in r²SCAN is typically 20 to 30% too narrow, by our tests."], "structure": {"cell": {"a": 4.106, "c": 5.797}, "sites": [["Mg", "2g", 0, 0.5, 0.2627], ["Se", "1a", 0, 0, 0], ["S", "1c", 0.5, 0.5, 0.5]], "relaxed_in": "r²SCAN", "starting_structure": "a calculated one from the Materials Project"}, "values": {"static_permittivity": 6.5, "electronic_permittivity": 4.01, "ionic_permittivity": 2.49, "refractive_index": 2.0, "principal_refractive_indices": [2.002, 2.002, 2.003], "birefringence": 0.001, "reflectance_below_the_gap": 0.111, "electronic_polarisability_Å3_per_formula_unit": 11.7, "static_permittivity_tensor": [[6.48, 0, 0], [0, 6.48, 0], [0, 0, 6.52]], "electronic_permittivity_tensor": [[4.01, 0, 0], [0, 4.01, 0], [0, 0, 4.01]], "born_charges_e": [{"site": "Mg", "mean": 1.9, "tensor": [[1.89, 0, 0], [0, 1.89, 0], [0, 0, 1.9]]}, {"site": "Se", "mean": -1.81, "tensor": [[-1.79, 0, 0], [0, -1.79, 0], [0, 0, -1.86]]}, {"site": "S", "mean": -1.98, "tensor": [[-1.99, 0, 0], [0, -1.99, 0], [0, 0, -1.95]]}], "infrared_active_frequencies_cm-1": [108, 220, 278, 311, 321], "permittivity_that_each_adds": [0.02, 0.07, 0.57, 0.76, 1.07], "other_optical_frequencies_cm-1": [332], "highest_polar_longitudinal_frequency_cm-1": 394}, "ground_state": {"method": "r²SCAN", "program": "dft", "energy_above_hull_meV_per_atom": 26, "magnetic_order": "none"}, "notes_on_the_results": {"notes": ["Of the 2.49 that the ions add to the mean permittivity, 1.07 comes from the vibration at 321 cm⁻¹ (kinetic energy 53% Mg and 47% S), 0.76 from that at 311 cm⁻¹ (55% Mg and 43% S) and 0.57 from that at 278 cm⁻¹ (77% Mg and 22% Se). The polar vibrations' mean frequency, weighted by what each adds and taken over inverse squares, is 306 cm⁻¹. That leaves out those under 278 cm⁻¹, which together add only 0.09.", "The lowest optical vibration's kinetic energy is 40% Mg, 32% S and 28% Se, and the highest one's 100% Mg."]}, "run_times": {"this_property": ["r²SCAN DFPT Γ-point phonons, permittivity and Born charges with their ground state (4 atoms, 96 k-points, further k-points of its own for the field's response): 31 s on 4 vCPUs (Intel Xeon 6975P-C)."]}}